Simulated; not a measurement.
{"formula": "TaNi3", "space_group": "Pmmn", "property": "surface energy and work function", "of": {"face": "(0 1 0)", "terminations": ["2 Ni, with TaNi at 1.26 Å beneath it as cut", "TaNi, with 2 Ni at 1.26 Å beneath it as cut"]}, "method": {"name": "r²SCAN on a slab", "program": "dft", "known_error": "In our r²SCAN tests, work functions were 0.2 eV too low on average and up to 0.7 (37 faces of 16 crystals), and five elements' mean surface energies within 21% of measurement; compounds' are untested."}, "notes": ["The slab has no spin, so any moment that Ni would take up at the face is left out.", "The surface stress is rough: in our test on one face of a metal, it went from 0.8 to 1.9 N/m with the mesh and the thickness.", "The cut breaks 31.7 Ni–Ni (2.49 to 2.68 Å) and 31.7 Ta–Ni (2.53 to 2.61 Å) bonds per nm², for the two new faces together.", "The slab's two sides differ, so its energy and stress are their means, and any pair of numbers is in the order of the terminations.", "The slab is bare and stoichiometric. A learned potential (PET-OMat) chose its cut and starting positions, from which r²SCAN relaxed it, with its middle held. A reconstruction may have been missed, and no other thickness was tried.", "The values leave out spin–orbit coupling."], "values": {"mean_surface_energy_J_per_m2": 2.94, "work_function_eV": [4.67, 3.79], "mean_tensile_surface_stress_averaged_over_directions_N_per_m": 2.1, "outer_atoms_move_out_from_slab_middle_A": [{"Ni": -0.14}, {"Ta": -0.17, "Ni": 0.0}]}, "structure": {"origin_choice": 2, "cell": {"a": 4.206, "b": 5.06, "c": 4.506}, "sites": [["Ta", "2a", 0.25, 0.25, 0.1506], ["Ni", "2b", 0.25, 0.75, 0.1817], ["Ni", "4e", 0.25, 0.0006, 0.6582]], "relaxed_in": "r²SCAN", "starting_structure": "a measured one from the Crystallography Open Database", "slab": {"atoms": 24, "thickness_A": 15.2, "surface_cell": {"a": 4.21, "b": 4.51, "gamma": 90.0}}}, "ground_state": {"method": "r²SCAN", "program": "dft", "energy_above_hull_meV_per_atom": 0, "magnetic_order": "none"}, "notes_on_the_results": {"notes": ["Another cut of this face gives 2.88 J/m²."]}, "run_times": {"this_property": ["The learned potential PET-OMat, first guess at the structure, which DFT may not use (8 atoms): 10 s on 4 vCPUs (AMD EPYC).", "The learned potential PET-OMat, screening and relaxations of candidate slabs, 3 runs (at most 112 atoms): from 23 s (1 face) to 1.7 min (12 faces) on 16 vCPUs (AMD EPYC), summing to 2.8 min.", "r²SCAN relaxation in a fixed cell, 4 runs (cell with vacuum): from 24 s (24 atoms, 72 k-points, 5 steps) to 77 s (48 atoms, 36 k-points, 5 steps) on 16 vCPUs (AMD EPYC), summing to 2.9 min.", "r²SCAN single point, 8 runs: from 11 s (8 atoms, 2,145 k-points) to 79 s (48 atoms, 78 k-points, cell with vacuum) on 16 vCPUs (AMD EPYC), summing to 4.2 min.", "Together these used 2.7 vCPU-hours.", "These runs were for 4 cuts of its faces together."]}}